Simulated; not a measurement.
{"formula": "Pd2Pt2Cu", "space_group": "R-3m", "property": "electric field gradients and quadrupole couplings", "method": {"name": "r²SCAN", "program": "our DFT code", "known_error": "These runs use's own PAW data, which differ from the ground state's."}, "notes": ["The gradients are for atoms at rest. Vzz is the tensor's principal value of largest size. A coupling is the size of eQVzz/h, for the isotope's tabulated quadrupole moment Q (Stone, IAEA, INDC(NDS)-0833, 2021).", "Spin–orbit coupling is left out, which can move the gradients at and beside Pt. In our tests it moved some heavy elements' by next to nothing, and Bi's in Bi₂Se₃ by over half.", "We haven't compared a gradient at Pt with measurement, so the known error doesn't cover it."], "caution": "Some of these results are doubtful; see the notes after them.", "structure": {"cell": {"a": 4.376, "c": 13.243}, "sites": [["Pd", "6c", 0, 0, 0.3962], ["Pt", "6c", 0, 0, 0.1917], ["Cu", "3a", 0, 0, 0]], "relaxed_in": "r²SCAN", "starting_structure": "a calculated one from the Alexandria database"}, "values": {"sites": {"Pd": {"Vzz_1e21_V_per_m2": -0.19, "asymmetry": 0.0, "isotope": "105Pd", "quadrupole_coupling_size_MHz": 2.97, "highest_NQR_line_MHz": 0.89}, "Pt": {"Vzz_1e21_V_per_m2": -2.8, "asymmetry": 0.0, "Vzz_axis": "along c (along its bonds to Cu and Pd)"}, "Cu": {"Vzz_1e21_V_per_m2": -0.27, "asymmetry": 0.0, "isotope": "63Cu", "quadrupole_coupling_size_MHz": 1.41, "highest_NQR_line_MHz": 0.707}}}, "ground_state": {"method": "r²SCAN", "program": "our DFT code", "energy_above_hull_meV_per_atom": 96, "magnetic_order": "none"}, "notes_on_the_results": {"notes": ["By Löwdin's projections in our DFT code, Pt's d orbitals hold 8.98 electrons, and dxy + dx²−y² − (dxz + dyz)/2 − dz² is −0.16, with z along the axis of Vzz. These counts move charge from anions to cations, so they compare only between sites with like neighbours, and to about 0.03 electron. A positive imbalance makes Vzz more positive, but uneven p orbitals, which aren't counted, often outweigh it.", "The gradient at Pd and Pt is what is left of large parts that cancel. In our repeats of gradients over 0.3 × 10²¹ V/m² that passed our other checks, our DFT code's and VASP's sizes differed by over a quarter at 3 of 36 sites of Pd.", "At Pd and Cu, a coarser mesh of k-points may change the gradient by up to a quarter, or by 0.04 × 10²¹ V/m² where it is small."]}, "run_times": {"this_property": ["Our DFT code, r²SCAN single point with electric field gradients (5 atoms, 6,400 k-points): 66 s on 4 vCPUs (Intel Xeon).", "Our DFT code, r²SCAN single point with electric field gradients on a coarser k-mesh as a check (5 atoms, 2,700 k-points): 22 s on 4 vCPUs (Intel Xeon).", "Our DFT code, r²SCAN single point (5 atoms, 11×11×11 k-mesh): 30 s on 4 vCPUs (Intel Xeon).", "Together these used 7.9 vCPU-minutes."]}}